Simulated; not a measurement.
{"material": "amorphous Sb₃₉Ge₂₈Se₃₃", "nominal_atomic_percent": {"Ge": 28.0, "Sb": 39.0, "Se": 33.0}, "how_its_cells_were_made": "A learned potential (a NEP) cooled 6 melts of about 100 atoms (starting temperature 1200 K) at 0.7 K/ps, under 0.3 GPa, and another, PET-MAD, annealed them. VASP, in r²SCAN+rVV10 without spin, then relaxed each glass's atoms and volume at 0 K. The melts were cooled under a load, which was chosen to bring six trial glasses near their measured densities. So fast a quench leaves more disorder than a real glass has, and the composition may really crystallise or unmix.", "cell": "Number 3 of 6. One cell's values scatter about the glass's.", "atoms_in_the_cell": {"Ge": 27, "Sb": 38, "Se": 32}, "structure": {"method": "A learned potential's quench, last relaxed in r²SCAN+rVV10 by our DFT code.", "cubic_cell_side_angstrom": 14.111, "positions_angstrom": {"Ge": [[12.3, 6.85, 2.14], [6.53, 7.69, 3.29], [4.69, 13.98, 13.63], [9.91, 9.03, 10.02], [10.13, 13.13, 6.68], [5.79, 1.12, 7.67], [7.96, 10.27, 9.28], [12.76, 11.75, 8.83], [9.75, 13.8, 4.35], [3.92, 7.1, 5.55], [13.53, 4.31, 7.16], [11.83, 1.05, 0.68], [9.16, 13.92, 12.53], [0.58, 2.5, 2.6], [10.89, 9.8, 0.77], [3.68, 11.26, 1.35], [2.49, 0.78, 2.36], [9.46, 1.9, 9.19], [1.87, 5.27, 1.02], [8.11, 12.32, 7.86], [8.3, 3.3, 12.31], [2.8, 7.73, 3.4], [4.83, 11.79, 9.3], [11.09, 10.41, 11.59], [2.07, 13.91, 8.45], [3.91, 6.05, 8.89], [13.38, 9.96, 12.54]], "Sb": [[4.19, 3.05, 11.6], [12.89, 0.28, 3.0], [9.19, 4.48, 8.22], [3.51, 9.39, 9.25], [0.65, 12.85, 5.27], [0.09, 4.29, 9.84], [9.65, 9.53, 3.09], [11.45, 7.93, 8.16], [2.64, 1.88, 6.82], [4.96, 9.4, 6.54], [2.75, 3.6, 9.15], [5.93, 6.52, 12.68], [5.48, 5.11, 6.55], [6.66, 11.43, 11.29], [10.86, 7.24, 14.04], [11.78, 3.77, 0.23], [0.63, 7.67, 1.28], [2.86, 9.56, 13.48], [5.04, 9.1, 11.68], [13.19, 11.16, 0.8], [6.79, 8.07, 8.24], [3.22, 5.54, 12.69], [0.87, 13.83, 12.11], [6.09, 4.9, 10.3], [13.77, 0.1, 9.52], [7.77, 5.88, 4.89], [4.89, 3.12, 4.52], [5.66, 12.58, 6.82], [3.23, 10.39, 3.91], [1.42, 11.07, 11.4], [1.67, 6.81, 10.51], [13.45, 7.29, 12.73], [0.24, 5.96, 5.15], [2.2, 4.45, 3.63], [12.35, 13.25, 13.06], [10.93, 5.76, 10.17], [7.32, 1.99, 1.54], [7.16, 14.09, 3.83]], "Se": [[4.63, 7.35, 1.83], [11.14, 12.23, 3.25], [8.97, 7.15, 11.22], [10.37, 1.96, 11.47], [2.03, 12.98, 0.93], [2.02, 11.81, 7.31], [8.77, 7.8, 6.54], [6.42, 4.24, 2.75], [11.5, 7.99, 4.09], [5.82, 12.24, 0.96], [0.07, 2.1, 6.32], [0.69, 3.26, 0.24], [4.42, 1.71, 1.22], [3.08, 13.8, 4.43], [11.2, 4.48, 6.53], [11.08, 1.68, 4.22], [1.9, 6.98, 6.92], [10.76, 12.26, 10.08], [9.39, 10.78, 13.26], [9.08, 3.97, 0.48], [7.65, 0.23, 9.28], [7.21, 1.86, 5.71], [3.73, 13.75, 10.15], [12.05, 4.53, 2.72], [9.57, 0.22, 0.86], [6.35, 9.87, 4.16], [8.28, 7.77, 1.66], [11.02, 1.0, 7.68], [0.6, 10.63, 4.0], [6.86, 1.13, 12.6], [11.97, 11.57, 6.57], [13.51, 9.48, 9.17]]}}, "density": {"method": "The volume that VASP's r²SCAN+rVV10 gave after the learned potential's quench.", "known_error": "It was about 4% under the measured density in 32 chalcogenide glasses and films.", "g_per_cm3": 5.39}, "thermal_conductivity": {"method": "Calculated by the harmonic theory of Allen and Feldman, in r²SCAN+rVV10 without spin, by our plane-wave PAW DFT code. That relaxed the cell's atoms again at its volume, to 0.003 eV/Å, and found its force constants by perturbation theory, at 300 eV and Γ. They were interpolated to 4×4×4 wavevectors. The long-ranged forces of the Born charges are left out in this cell, where the filled and empty levels at that k-point, which may be a defect's, lie within 0.5 eV, and the levels there are smeared by 0.05 eV. A mode's diffusivity sums its couplings to the others by the heat flux, and we gave that sum's delta function a Gaussian's standard deviation of 0.38 meV, which is four spacings of the lower half of the modes. The modes have Bose–Einstein statistics, and the structure is frozen at every temperature. Anharmonicity, the long free paths of sound waves, any electrons' heat and a film's interfaces are left out.", "known_error": "It usually reads low, and it failed its check on changes. For about 35 chalcogenide glasses and films at room temperature, it gave a median of about 0.75 of the measured value, and 0.6 to 1.15 for eight in ten. Most bulk selenides read about 0.7, as did Ge₂Sb₂Te₅, the best-measured film, while one laboratory's films and two Te-rich glasses mostly read high. It followed the changes among bulk Ge–Ga–Se glasses, but among like tellurides it did worse than assuming none. Other temperatures are unchecked, and many such glasses soften or crystallise below 600 K.", "cautions": ["Some of these results are doubtful; see the notes after them."], "at_300_k_w_per_m_k": 0.174, "along_x_y_and_z_at_300_k_w_per_m_k": [0.182, 0.163, 0.178], "by_temperature_w_per_m_k": {"100 K": 0.161, "150 K": 0.169, "200 K": 0.172, "250 K": 0.174, "300 K": 0.174, "400 K": 0.175, "500 K": 0.176, "600 K": 0.176}, "notes_on_the_results": {"cautions": ["In this cell, some interpolated modes away from Γ are imaginary, and are left out."]}}, "run_times": ["r²SCAN+rVV10 relaxation, perturbation theory and Allen–Feldman sums in our DFT code (97 atoms): 938 s on 16 vCPUs (AMD EPYC)."]}